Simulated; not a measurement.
{"formula": "ScZr2Au", "space_group": "Immm", "property": "magnetic moments under pressure", "method": {"name": "r²SCAN, from cells of slightly less and more volume with the shape and atoms relaxed, at 0 K", "program": "dft", "known_error": "In our tests of r²SCAN on three strongly magnetic metals, the net moment's fall with pressure was within 12% of the measured one in two of them, but three times too small in YFe₂, and in 29 crystals whose d ln m/d ln V was 1 or more, another meta-GGA found no magnetic order in half, and typically differed by a factor of two in the rest."}, "notes": ["The values leave out spin–orbit coupling."], "caution": "The crystal's structure or ground state is in some doubt; see the notes after the results.", "values": {"log_moment_slope_with_log_volume": 7.29, "hydrostatic_bulk_modulus_GPa": 93.4}, "structure": {"cell": {"a": 3.588, "b": 4.625, "c": 10.136}, "sites": [["Sc", "2a", 0, 0, 0], ["Zr", "4j", 0.5, 0, 0.2616], ["Au", "2c", 0.5, 0.5, 0]], "relaxed_in": "r²SCAN", "starting_structure": "a calculated one from the Alexandria database"}, "ground_state": {"method": "r²SCAN", "program": "dft", "energy_above_hull_meV_per_atom": 110, "magnetic_order": "antiferromagnetic", "kind_of_order_is_decided_in_this_method": false}, "notes_on_the_results": {"notes": ["With 2% less and more volume (steps of 0.02 in ln V), and the shape and atoms relaxed, in the same magnetic order, the pressure changes by +1.93 and −1.80 GPa, which is a bulk modulus of 93.4 GPa. Each 1% of volume changes a by 0.25%, b by 0.36% and c by 0.39%.", "The integral of the spin density's size, which is 0.23 μB per atom, changes by −17.01% when squeezed and by +12.14% when stretched, so d ln m/d ln V is 7.29.", "The remaining notes are on the crystal's structure and ground state.", "The magnetic order is undecided, since the lowest states are too close to rank with confidence. DFT often gives a metal weak moments that the real one lacks, so this one's may not be real.", "In its magnetic order, a distortion strains the crystal by up to 0.4%, which is averaged out in the structure that is given."]}, "run_times": {"this_property": ["r²SCAN relaxation in a fixed cell, 7 runs (8 atoms, 576 k-points, spin-polarised): from 36 s (1 step) to 2.8 min (2 steps) on 16 vCPUs (Intel Xeon), summing to 9.9 min."]}}